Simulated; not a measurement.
{"formula": "Li3BiMnO6", "space_group": "C2", "property": "relaxed structure and formation energy", "method": {"name": "r²SCAN+U (U = 1.7 eV on Mn)", "program": "dft", "known_error": "On oxides and halides with a U in our tests, it missed measured formation enthalpies by 0.03 eV per atom and volumes by 1% on average. Its competing phases and elements may have used any of our builds. Put on one zero, their energies agreed within 0.13 meV per atom in nine of ten, but about one magnetic run in fifty ended in another state."}, "notes": ["A learned potential took the relaxation's first steps, and DFT finished it. No distortion of lower symmetry was looked for, except any that an order of spins or orbitals brings, so the crystal may be unstable against one.", "The values with spin–orbit coupling rest on a further run, with no atom moved and the spins started along c. All the others leave it out. In our tests on four compounds of Pb, formation energies lay 0.12 eV per atom below measured enthalpies on average without the coupling, and 0.03 below with it.", "The hull is built from a list of measured and predicted phases of these elements, in the same method. Most of those were relaxed by a learned potential and then loosely by DFT, which in a few left the potential's cell as it was.", "The energies of the metals with a U, and of O₂, F₂ and Cl₂, each have a shift that is fitted to measured formation enthalpies.", "A label such as Li1 counts that element's sites, in the structure's order.", "The formation energy is relative to bcc Li, rhombohedral Bi, Mn's fitted energy and O₂'s fitted energy.", "Its gap is called direct or indirect in the zone of the magnetic cell, which is twice as large as the crystal's primitive cell and folds its bands.", "In our tests on oxides, the gap in r²SCAN with a U missed measured ones by 0.5 eV on average, and was about as often too wide as too narrow.", "r²SCAN+U can choose the wrong magnetic order, or give one to a crystal that really has none."], "values": {"formation_energy_eV_per_atom": -1.779, "energy_above_hull_meV_per_atom": 70, "band_gap_eV": 2.55, "gap_is_direct": false, "least_direct_gap_eV": 2.65, "density_g_per_cm3": 5.42, "volume_Å3_per_atom": 10.61, "magnetic_order": "antiferromagnetic", "kind_of_order_is_decided_in_this_method": true, "net_moment_μB_per_formula_unit": 0.0, "formation_energy_with_spin_orbit_eV_per_atom": -1.738, "band_gap_with_spin_orbit_eV": 2.57, "dimensions_of_bonding": 3, "is_polar": true, "nearest_neighbours_Å": {"Mn–O": 1.9, "Li–O": 1.96, "Bi–O": 2.08}, "neighbours": {"Li1": "6 O (2 at 2.01, 2 at 2.19 and 2 at 2.46 Å) [LiO₆ octahedron, uneven bonds, angles 80 to 109°]", "Li2": "6 O (2 at 1.96, 2 at 2.12 and 2 at 2.51 Å) [LiO₆ octahedron, uneven bonds, angles 78 to 106°]", "Li3": "6 O (2 at 2.08, 2 at 2.14 and 2 at 2.28 Å) [LiO₆ octahedron, angles 77 to 99°]", "Bi": "6 O (2 at 2.08, 2 at 2.10 and 2 at 2.13 Å) [BiO₆ octahedron, angles 77 to 99°]", "Mn": "6 O (2 at 1.90 and 4 at 1.93 Å) [MnO₆ octahedron, angles 87 to 95°]", "O1": "1 Mn at 1.90 Å, 3 Li (1 at 2.01, 1 at 2.12 and 1 at 2.28 Å) and 1 Bi at 2.13 Å", "O2 and O3": "1 Mn at 1.93 Å, 3 Li (2 at 1.96 to 2.19 and 1 at 2.46 to 2.51 Å) and 1 Bi at 2.08 to 2.10 Å"}, "shortest_distances_of_other_pairs_Å": {"Li–Li": 2.83, "Li–Mn": 2.91, "Li–Bi": 3.02, "Bi–Mn": 3.02}, "lowest_mixture_of_other_formulas": [{"formula": "Li2MnO3", "space_group": "C2/m", "share_of_atoms": 0.545, "formation_energy_eV_per_atom": -2.198, "structure_is_from": "the Materials Project"}, {"formula": "LiBiO3", "space_group": "Pccn", "share_of_atoms": 0.455, "formation_energy_eV_per_atom": -1.431, "structure_is_from": "the Materials Project"}], "energy_above_that_mixture_meV_per_atom": 70}, "structure": {"cell": {"a": 5.262, "b": 9.041, "c": 5.292, "beta": 111.98}, "sites": [["Li", "2a", 0, 0, 0], ["Li", "2a", 0, 0.3857, 0], ["Li", "2b", 0, 0.8489, 0.5], ["Bi", "2b", 0, 0.1857, 0.5], ["Mn", "2b", 0, 0.5206, 0.5], ["O", "4c", 0.2142, 0.3699, 0.7325], ["O", "4c", 0.2308, 0.5158, 0.2909], ["O", "4c", 0.2469, 0.669, 0.7217]], "relaxed_in": "r²SCAN+U (U = 1.7 eV on Mn)", "before_relaxation": {"source": "a calculated one from the Open Quantum Materials Database", "space_group": "C2", "cell": {"a": 5.226, "b": 9.103, "c": 5.191, "beta": 110.42}, "sites": [["Li", "2a", 0, 0, 0], ["Li", "2a", 0, 0.3818, 0], ["Li", "2b", 0, 0.8484, 0.5], ["Bi", "2b", 0, 0.1858, 0.5], ["Mn", "2b", 0, 0.5202, 0.5], ["O", "4c", 0.2158, 0.3692, 0.7354], ["O", "4c", 0.2362, 0.5146, 0.2839], ["O", "4c", 0.2414, 0.6695, 0.7295]]}}, "notes_on_the_results": {"notes": ["Through their 6 O, Li1 and Li2 each share edges with 5 Li, 2 Bi and 2 Mn, and corners with 2 Li (Li–O–Li 172°), 2 Bi and 2 Mn. Through its 6 O, Li3 shares edges with 4 Li, 3 Bi and 3 Mn, and corners with 4 Li (Li–O–Li 172°). Through its 6 O, Bi shares edges with 7 Li and 3 Mn, and corners with 4 Li. Through its 6 O, Mn shares edges with 7 Li and 3 Bi, and corners with 4 Li.", "Another structure of this formula, one from OQMD in space group C2 too, lies 5 meV per atom below the crystal, which counts as a tie, and has nearly the same volume.", "Occupations of the d shells' natural orbitals, out of 1 for each spin, with U = 1.7 eV on Mn: Mn, majority 0.99 × 3, 0.50 × 2 and minority 0.33 × 2, 0.12 × 2, 0.11."]}, "run_times": {"relaxation_and_ground_state": ["The learned potential PET-OMat, first guess at the structure, which DFT may not use (11 atoms): 7 s on 4 vCPUs (AMD EPYC).", "r²SCAN+U single point, 7 runs: from 11 s (11 atoms, 60 k-points, light settings) to 26 s (11 atoms, 84 k-points, spin-polarised) on 4 vCPUs (Intel Xeon), summing to 2.2 min.", "r²SCAN+U single point, 5 runs (spin-polarised): from 7 s (22 atoms, 32 k-points, light settings) to 39 s (22 atoms, 168 k-points) on 16 vCPUs (Intel Xeon), summing to 1.8 min.", "r²SCAN+U relaxation (11 atoms, 84 k-points, spin-polarised, 7 steps): 16 s on 16 vCPUs (Intel Xeon).", "r²SCAN+U single point with band energies, 3 runs (22 atoms, spin-polarised): from 18 s (32 k-points, bands at 14 k-points) to 87 s (168 k-points, bands at 153 k-points) on 16 vCPUs (Intel Xeon), summing to 2.6 min.", "r²SCAN+U+SOC single point with band energies (22 atoms, 32 k-points, bands at 14 k-points): 50 s on 16 vCPUs (Intel Xeon).", "Together these used 98 vCPU-minutes."]}}